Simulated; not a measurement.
{"subject": "Segregation of N as an interstitial to the coincidence interface of tetragonal MoSi2(110) with O-terminated α-quartz SiO2(0001)", "series": ["Guests as interstitials at the coincidence interface of tetragonal MoSi2(110) with O-terminated α-quartz SiO2(0001), in which the guest changes", "N as an interstitial at the interfaces of MoSi2 (C11b), in which the other material or the faces that meet changes"], "method": "Plane-wave PAW r²SCAN, at a cutoff of 540 eV, with no spin–orbit coupling, zero-point energy or entropy. The periodic cell has 260 sites and one guest for every 1.59 nm² of the interface, 13.6 Å from its images. Its size is fixed, and its second interface, whose atoms are held, is 11.6 Å away across the MoSi2. The learned potential PET-MAD proposed forms at the interface from 66 starts. r²SCAN relaxed 10 of those forms, mostly the likeliest to be lowest. The perfect crystal, in a cell of 81 sites, was searched likewise. One of the forms at the interface came instead from our search for this guest's hops. The potential also started the guest on the host's sites, with that atom pushed into a hole or onto the face, and in further holes. Forms that DFT found lower from those are included. Throughout, the perfect crystal included, the guest is an added atom. It may prefer another sort of site, which isn't compared here. A guest beside a vacancy wasn't tried, and a large one may lie lower there. Nor was it tried on the sites of the SiO2 or inside that, where it may lie lower. Relaxations ran to 0.015 eV/Å, looser than the program's default, on 2 k-points with a Gaussian smearing of 0.25 eV. Each energy is a single point on 16 k-points, at a smearing of 0.15 eV, with a search for lower electronic states, extrapolated to no smearing. In those the program solves a few k-points and interpolates to the rest, which isn't its default, and the search's trials take a coarser mesh. The other cells' meshes are about as dense. The other methods are such single points on r²SCAN's lowest structures, scaled to their own volume of MoSi2: PBEsol (510 eV, lengths × 0.9978) and RPBE (510 eV, lengths × 1.0101). Neighbours are an element's atoms up to 1.25 times as far as its nearest. A Bader charge is left out where the program warned that the basins are ill-defined. A segregation energy is a form's energy less that of the guest's lowest form in the perfect crystal, so a negative one means that the interface binds it. The perfect crystal's lowest form was also relaxed in r²SCAN in a cell of 432 sites. That changes its lowest energy by -0.02 eV in r²SCAN, -0.02 eV in PBEsol and -0.03 eV in RPBE, and the segregation energies count from there. Whether the guest would dissolve or precipitate isn't tested.", "known_errors": "In our tests on 6 cases at interfaces, twice the area moved the lowest segregation energy by 0.04 eV on average (8% of the mean size, and at most 0.11 eV), and the change in the work of separation by 0.07 eV on average (8% of the mean size, and at most 0.18 eV). Harder searches on other potentials found a form over 0.05 eV lower, in the bulk or at the interface, in none of 20 random cases, and on the faces in 4 of 20. None of those tests had a compound wire or SiO2. An added guest in a conducting compound has many forms. In MoSi2 and WSi2 a defect's energy can converge slowly with the cell's size. So a weak binding's sign may differ at a lower coverage. ", "lab_check": "Too few measurements could be compared to pass or fail our segregation energies at interfaces. Against the only one, a loosely measured enthalpy at Al's interface with Al₂O₃, r²SCAN bound the guest too weakly, by 57% of the measured size.", "clean_interface": {"method": "r²SCAN", "surface_cells_of_wire_and_partner": [9, 7], "angle_between_their_shortest_lattice_vectors_deg": 19.0, "wire_strain_percent": 0, "partner_principal_strains_percent": [4.4, 4.0], "wire_thickness_A": 11.6, "partner_thickness_A": 11.3, "wire_atoms_in_a_full_layer": 27, "wire_atoms_added_at_the_interface": 6, "wires_outer_layers": [{"atoms": 6, "spacing_from_the_partners_first_layer_A": 0.84}, {"atoms": 27, "spacing_from_the_partners_first_layer_A": 2.99}], "pairs_across_the_interface": {"Mo-O": {"shortest_A": 1.95, "within_2.64_A": {"pairs_per_nm2": 2.5, "mean_A": 2.26}}, "Mo-Si": {"shortest_A": 3.43}, "Si-O": {"shortest_A": 1.62, "within_2.12_A": {"pairs_per_nm2": 7.5, "mean_A": 1.64}}, "Si-Si": {"shortest_A": 2.95}}, "work_of_separation_J_m2": 5.44, "parted_face": "The faces keep the interface's own arrangement or number of atoms, so they aren't both perfect.", "work_of_adhesion_against_a_perfect_face_J_m2": 4.83, "work_of_parting_one_layer_within_the_wire_J_m2": 3.98, "bonds_that_the_partners_bare_face_formed_A": {"O-O": [1.45, 1.6, 1.61, 1.61, 1.61, 1.62]}, "partner": "Every layer of it has distorted, by 0.36 to 0.96 Å.", "found_by": "learned potentials' searches over translations and the number of the wire's formula units, with the lowest forms relaxed in r²SCAN. The orientation and termination were chosen, and the interface was kept sharp.", "antisites": "The clean interface already has Mo on a site of the crystal's Si (1.3 Å from the plane). Sites here are named by their atoms in the clean cell. So a guest or vacancy in such an atom's place is really on the other sublattice, and its binding includes that antisite's removal, while the other element in its place restores the crystal's order."}, "in_the_perfect_crystal": [{"form": "interstitial", "r²SCAN": {"nearest_site_of_the_clean_cell_A": 1.64, "guest_to_neighbours_A": {"Si": [1.75, 1.75], "Mo": [2.05, 2.05]}, "guest_Voronoi_volume_A3": 8.5, "largest_move_of_the_host_A": 0.2, "guest_Bader_charge_e": -2.16}}, {"form": "interstitial", "r²SCAN": {"nearest_site_of_the_clean_cell_A": 1.41, "guest_to_neighbours_A": {"Si": [1.72, 1.72], "Mo": [1.97, 2.35, 2.35]}, "guest_Voronoi_volume_A3": 9.6, "largest_move_of_the_host_A": 0.39, "guest_Bader_charge_e": -2.12, "above_the_lowest_eV": 0.49}}], "at_the_interface": [{"form": "interstitial, 0.9 Å from the plane", "such_places_per_nm2": 0.63, "r²SCAN": {"nearest_site_of_the_clean_cell_A": 1.52, "guest_to_neighbours_A": {"Si": [1.73, 1.73], "Mo": [2.35, 2.53]}, "guest_Voronoi_volume_A3": 15.5, "largest_move_of_the_host_A": 0.27, "guest_Bader_charge_e": -2.09, "segregation_energy_eV": -4.51}}, {"form": "interstitial, 0.9 Å from the plane", "such_places_per_nm2": 0.63, "r²SCAN": {"nearest_site_of_the_clean_cell_A": 1.48, "guest_to_neighbours_A": {"Si": [1.77, 1.84, 1.86], "Mo": [2.41, 2.45]}, "guest_Voronoi_volume_A3": 12.7, "largest_move_of_the_host_A": 0.36, "guest_Bader_charge_e": -2.23, "segregation_energy_eV": -4.24}}, {"form": "interstitial, 0.6 Å from the plane", "such_places_per_nm2": 0.63, "r²SCAN": {"nearest_site_of_the_clean_cell_A": 1.75, "guest_to_neighbours_A": {"Si": [1.83, 1.84, 1.85], "Mo": [2.27]}, "guest_Voronoi_volume_A3": 12.0, "largest_move_of_the_host_A": 0.37, "guest_Bader_charge_e": -2.18, "segregation_energy_eV": -3.97}}, {"form": "interstitial, 0.5 Å from the plane", "such_places_per_nm2": 0.63, "r²SCAN": {"nearest_site_of_the_clean_cell_A": 1.74, "guest_to_neighbours_A": {"Si": [1.79, 1.81], "Mo": [2.09, 2.12]}, "guest_Voronoi_volume_A3": 14.9, "largest_move_of_the_host_A": 0.44, "guest_Bader_charge_e": -2.02, "segregation_energy_eV": -3.96}}, {"form": "interstitial, 0.4 Å from the plane", "such_places_per_nm2": 0.63, "r²SCAN": {"nearest_site_of_the_clean_cell_A": 1.24, "guest_to_neighbours_A": {"Si": [1.7, 1.75], "Mo": [2.08]}, "guest_Voronoi_volume_A3": 13.6, "largest_move_of_the_host_A": 0.76, "segregation_energy_eV": -3.94}}, {"form": "interstitial, 0.5 Å from the plane", "such_places_per_nm2": 0.63, "r²SCAN": {"nearest_site_of_the_clean_cell_A": 1.9, "guest_to_neighbours_A": {"Si": [1.8, 1.82, 1.84], "Mo": [2.27]}, "guest_Voronoi_volume_A3": 13.2, "largest_move_of_the_host_A": 0.26, "guest_Bader_charge_e": -2.25, "segregation_energy_eV": -3.9}}], "lowest_form": {"segregation_energy_eV": {"r²SCAN": -4.51, "PBEsol": -3.96, "RPBE": -3.93}, "agreement": "The methods agree on the sign. In r²SCAN, PBEsol and RPBE the interface binds the guest. They span 0.58 eV, or 13% of the largest."}, "cohesion": {"method": "The cell is parted between its two materials by 13 Å of vacuum, with a dipole correction, and relaxed. The change in the work of separation is the guest's energy on the faces less that in its lowest form at the interface (Rice and Wang's measure), so a positive one strengthens it and a negative one embrittles it. This is ideal brittle parting, with no plasticity, and it matters only as far as the guest gathers there. r²SCAN relaxed 7 of the potential's forms on the faces. The two materials stay joined at the cell's second interface.", "lab_check": "This sort missed its lab check, of the sign of a guest's effect on adhesion. With the guest in the lowest form that counted on either face, r²SCAN (in some cases r²SCAN+rVV10) had the right sign in 12 of 13 cases where it lowers a measured adhesion, and in 6 of 11 where it raises one (3 of 11 before we found values on oxides' faces unsound, and stopped counting them). With the guest kept on the wire's face those were 9 of 13 and 9 of 11. Most of the measurements are loose, and a bare face can be far more reactive than a real one.", "doubts": ["The bare oxygen-rich face is far more reactive than a real one, and the lowest way of pairing its oxygens wasn't searched for.", "Some of these results are doubtful; see the notes after them."], "with_the_guest_on_the_face_of_the_wire": {"form": "added, 1.2 Å beneath the outermost plane of the face of MoSi2, though open to the vacuum", "r²SCAN": {"guest_to_neighbours_A": {"Si": [1.76], "Mo": [1.99, 2.22, 2.32]}, "largest_move_of_the_host_A": 2.81, "guest_Bader_charge_e": -1.73, "change_in_work_function_eV": -0.06, "segregation_energy_eV": -4.6}, "change_in_work_of_separation_eV_per_guest": {"r²SCAN": -0.1, "PBEsol": -0.21, "RPBE": -0.19}, "at_this_coverage": {"r²SCAN": {"J_m2": -0.01, "percent_of_the_clean_work": -0.2}}, "agreement": "The methods agree on the sign. In r²SCAN, PBEsol and RPBE it lowers the work of this parting, which may not be the easiest. They span 0.11 eV, or 52% of the largest."}, "with_the_guest_on_the_face_of_the_other_material": "No value is given. That parting may be the easier one.", "notes_on_the_results": {"doubts": ["The host's moves on the faces count from a stored cell, which moves by up to 0.2 Å with no guest.", "In r²SCAN, PBEsol and RPBE, on the faces, the cell without the guest is magnetic, and the guest can change its moments.", "The clean MoSi2 parts more easily within itself, so this isn't where the joint would break, and its own atoms may also gain by staying on the other face.", "So its faces are metastable, and the value of a guest that disturbs them is unsure by up to about 2.0 eV."]}}, "structure": {"about": "The lowest form at the interface, relaxed in r²SCAN, in Å, from the guest outwards. The interface is normal to z.", "cell": [[13.552, 0.0, 0.0], [6.744, 11.755, 0.0], [-0.234, 0.089, 22.927]], "atoms": "N 0.00 0.00 0.00; Si 0.21 -1.47 -0.89; Si 0.00 1.46 -0.94; Mo -2.15 0.04 -0.97; Mo 2.41 -0.01 -0.77; O 2.78 -0.15 1.36; Si 0.34 2.92 1.38; O 1.46 2.02 2.14; Si -1.03 0.66 -3.12; Si 1.28 -0.63 -3.08; Si 2.12 0.60 2.63; Si -2.20 -2.59 -0.93; Si -2.20 2.66 -0.85; O 0.93 -0.22 3.43; Si -0.56 -3.32 1.36; Si 2.41 2.59 -0.86; O -1.89 -2.53 1.93; Si 2.50 -2.59 -0.84; Mo -1.00 -1.95 -3.10; O -0.96 2.85 2.39; Mo 1.24 1.94 -3.09; O -1.76 -0.47 3.48; Mo 0.15 3.88 -0.82; Mo 0.07 -3.89 -0.86; Si -2.81 -1.44 2.74; O -3.81 -0.60 1.75; Si -0.40 -0.31 4.37; O 0.33 -3.62 2.68; Si -3.27 -0.63 -3.13; Si -1.03 3.29 -3.09; Si -4.35 1.36 -0.84; Si 1.27 -3.25 -3.12; Si 3.50 0.63 -3.04; Si -4.38 -1.37 -0.94; Mo 4.62 -1.33 0.20; Mo -3.30 1.98 -3.11; Si 4.72 1.22 -0.84; O 3.29 0.98 3.70; Mo 3.51 -1.92 -3.10; O -0.59 1.04 5.24; Si -1.76 4.08 3.08; Si -5.28 0.09 1.31; Si 0.12 -1.30 -5.35; Si 0.14 1.32 -5.39; Si -1.00 -4.56 -3.08; Si -3.27 -3.27 -3.16; O -0.32 -1.59 5.39; Si 1.23 4.56 -3.09; Si 3.49 3.26 -3.13; Si 2.36 -5.14 -0.83; Si -2.22 -5.23 -0.82; Mo -2.18 5.31 -0.34; Mo -2.14 0.01 -5.35; O -3.80 -2.25 3.73; Si 2.42 5.20 -0.84; O 5.18 -1.85 2.00; Mo 2.38 0.01 -5.36; O -2.61 4.96 1.96; Si 1.19 -4.81 3.38; Mo -4.42 3.98 -0.87; Mo -4.47 -3.92 -0.94; O -2.87 3.51 4.09; Mo 4.65 3.90 -0.92; O -5.56 1.10 2.55; O -0.63 5.03 3.74; O 2.45 -4.14 4.09; Si -2.12 -2.60 -5.39; Si -2.17 2.62 -5.37; Si -5.55 0.65 -3.07; Si 4.98 3.75 1.41; Si -3.26 4.61 -3.03; O 4.01 4.30 2.59; Si 2.41 -2.59 -5.37; Si 2.35 2.60 -5.41; Si 3.53 -4.56 -3.07; Si 5.76 -0.65 -3.05; O 0.34 3.49 5.59; Mo -6.56 -0.03 -0.78; Mo 0.13 -3.91 -5.34; Mo 0.11 3.92 -5.34; Mo -5.54 -1.94 -3.12; Si -0.04 2.11 6.31; Si 4.44 1.27 4.79; O 2.07 4.78 4.20; Mo -1.03 5.86 -3.08; Mo 1.26 -5.86 -3.09; Si -5.12 -4.21 1.33; Mo 5.77 1.95 -3.09; Si 0.58 4.87 4.83; O 0.16 -5.52 4.40; O -2.51 -5.28 3.96; Si -4.41 1.32 -5.36; Si -0.75 -2.65 6.53; Si -4.42 -1.30 -5.39; Si 3.16 5.49 3.26; O 3.59 -2.46 5.68; Si 4.63 -1.29 -5.36; Si 4.63 1.32 -5.37; Si -5.07 -2.01 4.74; O -1.38 -3.99 5.89; O 1.31 1.52 6.97; O -3.93 1.87 5.81; Si -6.73 -2.59 -0.91; Si -4.17 3.25 5.02; Si 3.82 -3.84 4.88; O -4.43 -5.35 2.24; O -4.87 -0.59 5.45; O 5.91 1.45 4.12; O 6.28 3.15 2.19; O 4.58 0.00 5.79; Si 6.87 2.61 -0.87; Mo -3.26 -5.88 -3.11; O 4.10 2.63 5.60; Si -1.31 -5.36 5.05; Si -1.01 0.64 -7.65; Si -2.13 -5.22 -5.35; Si -2.15 5.24 -5.34; O -6.45 -3.78 2.16; Si 1.27 -0.64 -7.67; O -6.47 -1.94 3.93; Si -5.54 -4.58 -3.09; Si 4.00 -1.24 6.64; Si 2.38 -5.23 -5.37; Si 2.37 5.24 -5.38; O -1.21 2.46 7.38; Mo -1.02 -1.95 -7.57; O 2.68 -0.73 7.43; Mo -4.41 3.92 -5.33; Mo -4.40 -3.89 -5.37; O 0.60 -3.07 7.33; Si 5.75 4.58 -3.10; Mo 1.25 1.98 -7.64; O -1.92 -2.05 7.49; Si -4.61 0.58 6.53; Si 7.04 2.20 3.27; Mo 4.62 3.92 -5.35; Si -3.26 -0.62 -7.62; O -5.03 -3.24 5.79; Si -1.00 3.27 -7.60; Si 1.22 -3.29 -7.57; Si 2.04 0.61 8.08; O -3.57 0.04 7.63; Mo -3.27 1.98 -7.57; Si 3.50 0.66 -7.72; Si -7.48 -2.80 2.96; Si -6.69 -5.26 -0.80; Mo -6.66 0.00 -5.39; Mo 3.52 -1.97 -7.59; Si 6.88 5.27 -0.81; Si -6.64 -2.59 -5.37; Si 4.64 3.74 6.64; Si -3.28 -3.28 -7.64; Si -2.77 -1.08 8.47; Si 1.20 4.57 -7.64; Si -0.98 -4.58 -7.68; Si -7.80 -3.24 -3.11; Si 3.51 3.29 -7.64; Si 6.87 2.62 -5.40; O 0.91 0.21 9.15; Si 8.01 3.29 -3.13; O 3.40 4.22 7.58; Si -1.75 3.55 8.46; O 5.17 5.08 5.92; O 5.16 -1.77 7.64; O -6.03 1.02 7.14; Si 1.28 -4.09 8.39; O 3.25 1.47 8.73; Si -3.33 4.58 -7.56; O -2.40 4.88 7.77; Si -5.55 0.68 -7.68; Si -3.51 5.64 6.87; O 8.02 3.14 4.15; O -1.70 -0.34 9.42; Si 5.74 -0.54 -7.65; O 2.20 -5.25 7.71; Si 3.50 -4.57 -7.69; Mo 1.27 -5.87 -7.57; Mo -5.51 -1.96 -7.69; Mo 5.76 2.00 -7.62; Mo -8.91 -3.93 -0.93; Si -5.57 -4.46 6.71; Mo -2.14 -0.01 -9.76; Si -6.64 -5.24 -5.33; O 5.92 3.17 7.42; O -8.47 -3.70 3.88; Mo -3.27 -5.86 -7.56; O -4.35 -5.06 7.60; Mo 2.36 0.01 -9.84; O -0.44 3.96 9.34; O 2.26 -3.22 9.36; Si 0.07 1.21 -10.08; Si -0.30 -0.05 10.17; O -2.88 2.83 9.34; O -6.21 -5.62 5.79; Si 6.89 5.24 -5.38; Si 0.09 -1.37 -10.13; Si 2.24 -2.59 -9.66; Si -2.11 2.54 -9.72; Si -2.10 -2.56 -9.73; O -3.88 -1.90 9.34; O 0.08 -4.76 9.22; Si -5.50 -4.57 -7.69; O 8.46 5.81 2.36; Mo 0.09 -3.93 -9.80; Si 3.04 5.50 8.50; Mo 0.06 3.96 -9.84; Si 9.34 4.89 1.36; Si 5.75 4.61 -7.66; Si 2.38 2.63 -10.06; Si 4.43 1.17 9.81; Si 6.86 2.09 8.17; Si -4.37 -1.13 -9.91; O -6.79 -3.94 7.61; O 5.90 1.28 9.18; O 1.93 5.08 9.61; Mo -8.90 -3.91 -5.33; O -2.33 -5.79 9.20; Si -2.18 5.23 -9.62; O 4.24 -0.35 10.32; O 0.12 -1.29 11.11; O -0.57 1.22 11.16; Si -4.35 1.36 -10.33; Si 4.62 1.47 -10.20; Si -4.34 2.82 10.05; Si 0.67 4.47 10.38; Si 2.47 5.29 -9.72; Si -7.79 -3.37 -7.51; Si 3.55 -3.57 10.27; Mo 4.60 4.00 -9.76; Mo -4.34 3.97 -9.90; Si -2.13 -5.13 -10.10; Si -1.06 -5.44 10.13; Mo -4.36 -3.97 -9.94; Si 8.05 3.30 -7.66; Si 2.30 -5.18 -10.24; O -6.55 -2.16 9.46; Si -5.16 -2.22 10.29; Si -7.62 -2.90 8.51; O -4.51 1.45 10.91; Si 4.45 -0.92 -11.01; O 9.24 4.52 6.01; O 1.17 3.29 11.43; Mo 6.85 0.07 -9.87; O 4.28 2.16 11.08; Si -7.30 -2.23 -9.47; O -1.59 -4.43 11.31; O -9.47 -5.09 5.89; Si 6.91 2.63 -9.79; Mo -7.76 -5.88 -7.56; O 8.07 2.86 8.90; O 4.02 -2.49 11.42; O -4.48 4.08 11.03; O -5.14 -1.18 -11.45; O -4.94 -3.61 11.06; O -0.11 5.52 11.39; O 3.18 -4.81 11.27; Si -6.70 -5.21 -10.12; O -8.71 -3.79 9.33; Si 6.90 5.13 -10.30; O 6.31 5.06 10.95; Mo -8.92 -4.02 -9.86"}, "run_times": ["relaxations with the learned potential PET-MAD, which propose the guest's sites, 4 runs (81 to 260 atoms): 136 to 3,018 s each on 16 vCPUs (AMD EPYC).", "r²SCAN relaxation, 9 runs (81 to 82 atoms): 50 to 262 s each on 8 vCPUs (AMD EPYC, Intel Xeon).", "r²SCAN single point, with a search for lower electronic states, in the DFT code, 5 runs (81 to 82 atoms): 267 to 469 s each on 8 vCPUs (AMD EPYC).", "PBEsol stresses of the perfect crystal, for its lattice, in the DFT code (3 atoms): 20 s on 16 vCPUs (AMD EPYC).", "PBEsol single point, with a search for lower electronic states, in the DFT code, 4 runs (81 to 82 atoms): 133 to 278 s each on 8 vCPUs (AMD EPYC, Intel Xeon).", "RPBE stresses of the perfect crystal, for its lattice, in the DFT code (3 atoms): 19 s on 16 vCPUs (AMD EPYC).", "RPBE single point, with a search for lower electronic states, in the DFT code, 4 runs (81 to 82 atoms): 123 to 263 s each on 8 vCPUs (AMD EPYC).", "r²SCAN relaxation, 14 runs (260 to 261 atoms): 300 to 1,071 s each on 16 vCPUs (AMD EPYC, AMD EPYC 9755, Intel Xeon).", "r²SCAN single point, with a search for lower electronic states, in the DFT code, 6 runs (260 to 261 atoms): 1,015 to 3,473 s each on 32 vCPUs (AMD EPYC, Intel Xeon).", "r²SCAN relaxation, 19 runs (260 to 433 atoms): 15 to 126 s each on one H100.", "r²SCAN single point, with a search for lower electronic states, in the DFT code, 7 runs (260 to 433 atoms): 74 to 241 s each on one H100.", "PBEsol single point, with a search for lower electronic states, in the DFT code, 7 runs (260 to 433 atoms): 28 to 101 s each on one H100.", "PBEsol single point, with a search for lower electronic states, in the DFT code (260 atoms): 448 s on 32 vCPUs (AMD EPYC).", "RPBE single point, with a search for lower electronic states, in the DFT code, 7 runs (260 to 433 atoms): 32 to 101 s each on one H100.", "RPBE single point, with a search for lower electronic states, in the DFT code (260 atoms): 518 s on 32 vCPUs (Intel Xeon).", "r²SCAN relaxation, in which at least one calculation stopped for want of memory: 2,984 s on 16 vCPUs (Intel Xeon).", "rev-vdW-DF2 stresses of the perfect crystal, for its lattice, in the DFT code (3 atoms): 36 s on 16 vCPUs (Intel Xeon).", "rev-vdW-DF2 single point, with a search for lower electronic states, in the DFT code, 2 runs (81 to 82 atoms): 142 to 218 s each on 8 vCPUs (AMD EPYC, Intel Xeon).", "rev-vdW-DF2 single point, with a search for lower electronic states, in the DFT code, 2 runs (432 to 433 atoms): 28 to 55 s each on one H100."]}